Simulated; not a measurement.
{"formula": "Na3WO4Cl", "space_group": "P4/nmm", "property": "relaxed structure and ground state", "method": {"name": "AM05", "program": "VASP 6.6.1", "in_general": "The crystal is relaxed with density functional theory in VASP, a plane-wave PAW code, using AM05, a GGA functional, with spin. DFT starts from a learned potential's guess (PET-MAD or PET-OMat) where that lies near the starting structure, and from the starting structure too where the guess goes far. A few collinear magnetic orders are tried wherever a moment survives, and the relaxation keeps the starting symmetry unless such an order lowers it. All this is at 0 K, for perfectly ordered crystals, without zero-point energy, spin–orbit coupling, a Hubbard U or long-range dispersion forces. VASP gives the energies, forces and stresses, and our own optimiser moves the atoms and the cell, with the stress corrected for the finite cutoff."}, "values": {"volume_Å3_per_atom": 17.15, "density_g_per_cm3": 3.79, "band_gap_eV": 4.73, "least_direct_gap_eV": 4.75, "magnetic_order": "none"}, "structure": {"origin_choice": 2, "cell": {"a": 7.573, "c": 5.384}, "sites": [["Na", "2c", 0.25, 0.25, 0.3624], ["Na", "4d", 0, 0, 0], ["W", "2b", 0.75, 0.25, 0.5], ["O", "8i", 0.25, 0.5609, 0.3018], ["Cl", "2c", 0.25, 0.25, 0.8483]], "relaxed_in": "AM05", "starting_structure": "a measured one from the Crystallography Open Database", "before_relaxation": {"space_group": "P4/nmm", "origin_choice": 2, "cell": {"a": 7.518, "c": 5.36}, "sites": [["Na", "2c", 0.25, 0.25, 0.3603], ["Na", "4d", 0, 0, 0], ["W", "2b", 0.75, 0.25, 0.5], ["O", "8i", 0.25, 0.5611, 0.3019], ["Cl", "2c", 0.25, 0.25, 0.8435]]}}, "measured": ["Measured at an unlisted temperature: a = 7.518 Å and c = 5.360 Å (Han et al., Journal of Solid State Chemistry, 2016; COD 1561544). The relaxed volume is 1.9% larger. In the measured cell, the relaxed fractional coordinates put every atom within 0.03 Å of its measured place."], "notes_on_the_results": {"notes": ["Relaxed Na₃WO₄Cl: space group P4/nmm, 18 atoms in the primitive cell, 17.15 Å³ per atom, 3.79 g/cm³", "Neighbours: Na1 has 4 O at 2.38 Å and 2 Cl at 2.62 and 2.77 Å [NaO₄Cl₂ octahedron, angles 82 to 98°]. Na2 has 4 O at 2.54 Å and 2 Cl at 2.80 Å [NaO₄Cl₂ octahedron, angles 79 to 101°]. W has 4 O at 1.79 Å [WO₄ tetrahedron]. O has 1 W at 1.79 Å and 3 Na (1 at 2.38 and 2 at 2.54 Å). Cl has 6 Na (1 at 2.62, 1 at 2.77 and 4 at 2.80 Å). The shortest Na–Na distance is 3.31 Å and Na–W 3.80 Å.", "Elemental O couldn't be calculated in AM05, so there is no formation energy.", "Elemental Cl couldn't be calculated in AM05, so there is no formation energy.", "Magnetism: no moments survive from a start with parallel spins.", "Band gap (AM05): 4.73 eV, indirect, from A to Γ. The least direct gap is 4.75 eV, at Γ."]}, "run_times": {"this_calculation": ["VASP, AM05 single point, 2 runs (18 atoms): 2.2 min (72 k-points) and 13 min (16 k-points, spin-polarised, light settings) on 32 vCPUs (AMD EPYC).", "The learned potential PET-OMat, finite-difference Hessian to precondition DFT's relaxation (18 atoms): 10 s on 4 vCPUs (AMD EPYC).", "VASP, AM05 relaxation (18 atoms, 16 k-points, 3 steps): 3.4 min on 32 vCPUs (AMD EPYC).", "VASP, AM05 single point with band energies (18 atoms, 45 k-points, bands at 62 k-points): 2.6 min on 32 vCPUs (AMD EPYC).", "Together these used 11 vCPU-hours."]}}